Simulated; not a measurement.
{"material": "amorphous SiO₂/largely crystalline HfO₂ with an oxide layer of 75% Sr and 25% Nb", "family": "dipole layers between amorphous silica and largely crystalline hafnia", "design": {"dopant": "Nb", "codopant": "Sr", "share": 75}, "added_cations_1e14_per_cm2": {"Nb": 1.81, "Sr": 5.44}, "method": "Learned potentials made this structure. NEP89 quenched the two films, and PET-MAD relaxed them, and then, with every mass set to 25 u, melted the middle of the stack at 5000 K, held it at 3200 K for 4.5 ps, cooled it to 1400 K in 9 ps and then to 100 K, and relaxed it. r²SCAN at 500 eV (PAW, Γ point, dipole correction) then relaxed it for up to 12 steps, towards 0.12 eV/Å. Atoms tagged 0 stayed where the potentials put them, and those tagged 2 moved as one body. The undoped stacks' and crystalline oxides' values were calculated beforehand in the DFT code, with the same PAW files. A threshold shift is the vacuum step of a blank, which is the same stack with a layer of HfO₂, less this stack's.", "check_against_measurements": "This method missed its check: for six elements, differences between mean shifts were 0.32 V off, where 0.25 was allowed and predicting no change gives 0.44. That supports a large change's direction, and not its size. The other quantities are unchecked. No measured shift was compared for Nb. Measured with Sr alone, in other stacks: the most negative of five caps of unknown dose (Kirsch et al., Applied Physics Letters, 2008), whose shifts were 0.25 to 0.6 V in size (Sivasubramani et al., VLSI Symposium 2007).", "limits": "There is no silicon channel, gate metal or fixed charge, and the layer was put at the interface by hand. The potentials have no explicit long-range electrostatics. PET-MAD's energies favour large dipoles more than r²SCAN's do, so it probably exaggerates differences between layers. The slab's free faces can set its gap. The melt's height is fixed by an assumed volume for each oxide, which the added thickness mostly repeats.", "note": "This is one small glass. Its step scatters from glass to glass by 0.6 to 1.2 V, depending on the layer, so only the mean of many is a prediction. A state's shares are as the DFT code divides it among the atoms, and another division would give other shares.", "zero_of_the_shifts": "The blank only adds HfO₂ to HfO₂, which should shift nothing, yet its vacuum step lies 0.26 ± 0.05 V from that of the stack with no layer, for an unknown cause. So the zero of these shifts is unsure by about that much, and those from the blank were mostly more negative than the measured ones.", "threshold_shift_of_all_cells_V": {"mean": -0.974, "standard_error": 0.083, "cells": 128, "mean_from_the_stack_with_no_layer": -0.709}, "r2SCAN": {"vacuum_step_hafnia_less_silica_eV": 0.303, "slab_gap_eV": 3.574, "highest_filled_state_shares": {"O": 0.94, "Si": 0.0, "Hf": 0.04, "Nb": 0.0, "Sr": 0.02}, "lowest_empty_state_shares": {"O": 0.33, "Si": 0.03, "Hf": 0.01, "Nb": 0.61, "Sr": 0.03}, "threshold_shift_V": -1.948, "largest_force_left_eV_per_angstrom": 0.504, "dopants": {"Nb": {"effective_coordination_number": 4.62, "oxygen_bond_angstrom": 1.905, "share_of_its_oxygens_on_Si": 0.5, "share_of_its_oxygens_on_Hf": 0.3}, "Sr": {"effective_coordination_number": 5.03, "oxygen_bond_angstrom": 2.507, "share_of_its_oxygens_on_Si": 0.52, "share_of_its_oxygens_on_Hf": 0.44}}, "Si_O_Si_bridges": 44, "oxygens_on_one_Si": 10, "O_O_bonds": 0}, "structure_from_the_learned_potentials": {"cell_angstrom": [10.5, 10.5, 29.0], "elements": "O O O O O O Si Si Si O O O Si O Si Si Si Si O O O O O Si O O O Si O O Si O O O Si O O O Si O O Si O O O O O Si Si O Si O O O O O Si O O Si O Si O Si Si Si O O Si O O O O Hf Hf O Hf Hf O O Hf O O O Hf O O O O O O O Hf O Hf O O O O O Hf Hf O O O Hf Hf Hf O Hf O Hf O O O Hf O Hf O O O O O Hf O O O O O Hf O O Hf O Hf O O O Hf O O Hf Hf O Nb O O O O Sr O Sr Sr O O Nb Sr O O Sr O Sr O", "tags": "1100110000001101000110000111010110110110110000010000101110000101010101111222211212222121212221212122212221121111211212122121111222121111111122121111111111111111111", "positions_angstrom": [[9.383, 7.296, 12.362], [3.84, 5.445, 10.731], [2.245, 6.961, 5.827], [9.739, 0.756, 5.04], [1.718, 0.713, 10.743], [6.567, 8.836, 10.461], [4.377, 3.445, 6.608], [8.325, 4.834, 6.388], [2.793, 5.748, 6.755], [3.972, 4.904, 5.976], [1.731, 2.239, 8.678], [9.006, 8.667, 5.368], [7.68, 0.805, 15.32], [6.843, 9.934, 15.397], [6.05, 4.673, 8.616], [9.024, 1.399, 12.392], [5.438, 9.182, 6.444], [8.047, 7.608, 6.165], [8.058, 1.578, 6.811], [3.849, 2.321, 10.076], [4.049, 7.959, 10.076], [2.16, 9.079, 7.577], [0.265, 2.458, 6.617], [9.608, 6.411, 8.399], [4.755, 3.789, 8.168], [6.962, 3.92, 9.71], [1.356, 6.501, 12.834], [0.384, 10.397, 11.213], [3.973, 8.956, 5.769], [7.508, 5.616, 11.786], [6.451, 1.424, 6.689], [8.224, 2.737, 11.947], [3.241, 4.314, 13.013], [10.213, 9.863, 7.247], [9.033, 5.878, 11.514], [1.631, 3.328, 11.157], [1.187, 9.284, 5.17], [5.662, 6.154, 9.071], [5.118, 1.39, 9.725], [9.506, 5.06, 7.501], [9.369, 6.2, 9.939], [4.454, 4.95, 12.198], [5.422, 9.258, 8.087], [1.712, 4.614, 7.227], [3.032, 2.526, 6.494], [6.487, 8.022, 6.038], [5.645, 2.652, 5.976], [4.128, 6.464, 9.505], [9.346, 2.083, 5.951], [3.34, 6.514, 8.068], [2.411, 8.58, 6.041], [6.914, 4.845, 7.235], [9.016, 0.671, 16.29], [8.411, 7.38, 7.774], [0.235, 9.494, 9.675], [9.177, 0.288, 11.12], [2.224, 2.174, 10.232], [0.404, 7.352, 8.171], [8.251, 6.157, 5.451], [1.647, 2.975, 7.249], [6.047, 0.08, 5.885], [0.325, 7.728, 13.066], [5.942, 1.275, 8.222], [6.847, 3.227, 11.194], [10.173, 9.781, 5.626], [5.18, 9.052, 9.71], [8.738, 3.546, 5.467], [4.507, 10.456, 10.082], [0.667, 8.96, 8.191], [6.347, 1.708, 10.72], [0.69, 9.198, 12.318], [6.435, 7.435, 15.236], [3.694, 5.595, 18.937], [2.07, 4.429, 22.428], [9.067, 4.423, 22.434], [0.318, 0.288, 22.136], [0.324, 7.012, 23.529], [5.657, 5.506, 18.462], [4.905, 0.246, 17.45], [7.322, 5.538, 22.149], [7.487, 2.964, 19.833], [7.322, 0.289, 22.143], [5.573, 5.869, 23.96], [0.303, 3.009, 21.945], [3.82, 1.76, 23.529], [8.988, 4.365, 20.27], [2.068, 0.62, 23.946], [7.512, 9.338, 18.104], [5.567, 3.057, 23.913], [3.983, 8.551, 18.416], [2.079, 8.312, 23.892], [3.838, 8.262, 21.94], [0.315, 1.761, 23.528], [0.402, 3.422, 18.457], [3.828, 7.015, 23.528], [9.106, 1.722, 20.01], [9.074, 8.31, 23.906], [4.949, 6.204, 13.141], [2.074, 5.873, 23.952], [2.062, 3.059, 23.895], [5.574, 9.674, 22.424], [0.109, 5.402, 19.297], [9.07, 0.614, 23.954], [3.823, 0.289, 22.134], [5.578, 8.311, 23.904], [7.347, 8.078, 19.739], [5.833, 8.838, 16.741], [5.573, 4.424, 22.436], [5.24, 5.339, 16.428], [3.608, 7.415, 19.972], [1.888, 4.178, 20.355], [4.115, 0.069, 19.376], [5.565, 0.614, 23.951], [2.329, 9.378, 20.285], [5.583, 9.595, 20.333], [7.318, 1.761, 23.536], [6.685, 7.144, 17.871], [9.069, 9.674, 22.427], [2.652, 1.619, 19.745], [9.077, 5.867, 23.958], [3.828, 3.01, 21.947], [1.509, 6.993, 19.594], [3.826, 5.536, 22.144], [8.957, 0.277, 18.415], [7.4, 1.526, 18.322], [5.241, 1.827, 19.582], [0.434, 0.365, 19.042], [9.061, 3.058, 23.911], [7.316, 3.007, 21.951], [2.072, 9.678, 22.42], [9.18, 7.034, 19.475], [0.32, 5.535, 22.143], [3.752, 3.377, 19.739], [4.106, 8.224, 15.773], [0.356, 8.75, 19.667], [8.977, 9.5, 20.255], [5.61, 3.825, 12.032], [2.849, 5.973, 15.406], [0.631, 2.192, 19.933], [5.611, 4.244, 20.314], [0.318, 8.26, 21.943], [7.326, 7.014, 23.535], [5.72, 2.16, 17.394], [7.328, 8.259, 21.945], [1.313, 4.476, 12.746], [0.12, 8.129, 14.625], [6.693, 2.033, 15.624], [10.43, 8.854, 17.721], [6.848, 3.914, 18.125], [8.146, 9.977, 9.124], [0.262, 5.83, 17.398], [8.907, 7.26, 16.67], [0.251, 0.025, 14.73], [0.124, 1.25, 12.636], [3.999, 3.207, 17.718], [4.617, 6.464, 15.121], [6.865, 7.755, 12.766], [10.058, 4.756, 11.996], [8.356, 0.803, 13.767], [1.869, 4.106, 16.544], [5.643, 6.909, 20.096], [1.938, 7.648, 16.842], [0.892, 3.689, 14.281]]}, "structure_after_r2SCAN": {"cell_angstrom": [10.5, 10.5, 29.0], "elements": "O O O O O O Si Si Si O O O Si O Si Si Si Si O O O O O Si O O O Si O O Si O O O Si O O O Si O O Si O O O O O Si Si O Si O O O O O Si O O Si O Si O Si Si Si O O Si O O O O Hf Hf O Hf Hf O O Hf O O O Hf O O O O O O O Hf O Hf O O O O O Hf Hf O O O Hf Hf Hf O Hf O Hf O O O Hf O Hf O O O O O Hf O O O O O Hf O O Hf O Hf O O O Hf O O Hf Hf O Nb O O O O Sr O Sr Sr O O Nb Sr O O Sr O Sr O", "tags": "1100110000001101000110000111010110110110110000010000101110000101010101111222211212222121212221212122212221121111211212122121111222121111111122121111111111111111111", "positions_angstrom": [[9.276, 7.095, 12.372], [3.676, 5.425, 10.63], [2.245, 6.961, 5.827], [9.739, 0.756, 5.04], [1.769, 0.651, 10.735], [6.69, 8.714, 10.361], [4.377, 3.445, 6.608], [8.325, 4.834, 6.388], [2.793, 5.748, 6.755], [3.972, 4.904, 5.976], [1.731, 2.239, 8.678], [9.006, 8.667, 5.368], [7.524, 0.739, 14.937], [6.652, 9.897, 15.031], [6.05, 4.673, 8.616], [9.024, 1.361, 12.253], [5.438, 9.182, 6.444], [8.047, 7.608, 6.165], [8.058, 1.578, 6.811], [3.898, 2.242, 10.038], [4.089, 7.984, 10.068], [2.16, 9.079, 7.577], [0.265, 2.458, 6.617], [9.608, 6.411, 8.399], [4.755, 3.789, 8.168], [7.084, 3.955, 9.593], [1.317, 6.465, 12.673], [0.393, 10.386, 11.187], [3.973, 8.956, 5.769], [7.59, 5.171, 11.682], [6.451, 1.424, 6.689], [8.369, 2.785, 11.916], [3.31, 4.313, 12.967], [10.213, 9.863, 7.247], [9.075, 5.717, 11.45], [1.727, 3.253, 11.134], [1.187, 9.284, 5.17], [5.642, 6.131, 9.128], [5.268, 1.429, 9.8], [9.506, 5.06, 7.501], [9.312, 6.222, 9.923], [4.43, 4.951, 12.034], [5.422, 9.258, 8.087], [1.712, 4.614, 7.227], [3.032, 2.526, 6.494], [6.487, 8.022, 6.038], [5.645, 2.652, 5.976], [4.101, 6.485, 9.497], [9.346, 2.083, 5.951], [3.34, 6.514, 8.068], [2.411, 8.58, 6.041], [6.914, 4.845, 7.235], [8.85, 0.637, 15.916], [8.411, 7.38, 7.774], [0.258, 9.489, 9.646], [9.244, 0.384, 10.914], [2.288, 2.095, 10.205], [0.404, 7.352, 8.171], [8.251, 6.157, 5.451], [1.647, 2.975, 7.249], [6.047, 0.08, 5.885], [0.265, 7.652, 12.949], [5.942, 1.275, 8.222], [7.044, 3.514, 11.204], [10.173, 9.781, 5.626], [5.271, 9.03, 9.714], [8.738, 3.546, 5.467], [4.766, 10.458, 10.222], [0.667, 8.96, 8.191], [6.499, 1.884, 10.701], [0.594, 9.078, 12.175], [6.309, 7.401, 14.964], [3.597, 5.619, 18.516], [1.98, 4.472, 21.986], [8.977, 4.465, 21.992], [0.228, 0.33, 21.694], [0.233, 7.055, 23.087], [5.568, 5.507, 18.073], [4.771, 0.286, 17.046], [7.231, 5.581, 21.707], [7.394, 2.98, 19.407], [7.231, 0.332, 21.701], [5.482, 5.911, 23.518], [0.212, 3.052, 21.503], [3.729, 1.802, 23.087], [8.888, 4.396, 19.838], [1.978, 0.662, 23.504], [7.369, 9.349, 17.722], [5.477, 3.1, 23.471], [3.952, 8.544, 17.989], [1.988, 8.355, 23.45], [3.747, 8.304, 21.498], [0.224, 1.803, 23.086], [0.269, 3.404, 18.054], [3.738, 7.057, 23.086], [8.996, 1.73, 19.619], [8.984, 8.352, 23.464], [4.947, 6.284, 12.823], [1.984, 5.915, 23.51], [1.972, 3.102, 23.453], [5.483, 9.717, 21.982], [0.037, 5.405, 18.921], [8.98, 0.657, 23.512], [3.732, 0.332, 21.692], [5.488, 8.353, 23.462], [7.256, 8.081, 19.345], [5.685, 8.811, 16.425], [5.483, 4.466, 21.995], [5.102, 5.309, 16.062], [3.536, 7.436, 19.561], [1.785, 4.233, 19.908], [4.02, 0.109, 18.974], [5.474, 0.657, 23.51], [2.249, 9.417, 19.827], [5.494, 9.626, 19.898], [7.227, 1.803, 23.094], [6.625, 7.118, 17.518], [8.979, 9.716, 21.985], [2.544, 1.651, 19.328], [8.986, 5.91, 23.516], [3.737, 3.053, 21.506], [1.426, 7.033, 19.162], [3.735, 5.579, 21.702], [8.81, 0.288, 18.045], [7.272, 1.528, 17.921], [5.133, 1.859, 19.175], [0.325, 0.399, 18.565], [8.97, 3.1, 23.47], [7.225, 3.05, 21.509], [1.981, 9.721, 21.978], [9.122, 7.07, 19.057], [0.229, 5.578, 21.701], [3.652, 3.397, 19.33], [3.979, 8.21, 15.384], [0.27, 8.776, 19.228], [8.887, 9.521, 19.823], [5.577, 3.86, 11.84], [2.701, 5.969, 15.054], [0.518, 2.186, 19.521], [5.525, 4.267, 19.878], [0.227, 8.302, 21.501], [7.235, 7.057, 23.093], [5.62, 2.181, 16.976], [7.237, 8.301, 21.504], [1.385, 4.443, 12.645], [0.066, 8.059, 14.494], [6.579, 2.01, 15.203], [10.341, 8.884, 17.269], [6.757, 3.918, 17.694], [8.168, 10.028, 9.04], [0.195, 5.812, 17.03], [8.829, 7.196, 16.337], [0.305, -0.07, 14.833], [0.099, 1.074, 12.622], [3.898, 3.202, 17.316], [4.472, 6.449, 14.782], [6.871, 7.82, 12.683], [10.18, 4.647, 11.776], [8.157, 0.641, 13.407], [1.821, 4.074, 16.259], [5.543, 6.926, 19.715], [1.846, 7.593, 16.52], [0.874, 3.579, 14.095]]}, "run_times": ["melt and quench of 2 cells with the learned potential PET-MAD, 64 runs (163 atoms): 3,030 to 8,620 s each on 4 vCPUs (AMD EPYC, Intel Xeon).", "r²SCAN relaxation, 128 runs (163 atoms): 146 to 1,236 s each on 16 vCPUs (AMD EPYC, Intel Xeon).", "HSE06 single point, 4 runs (163 atoms): 432 to 804 s each on 16 vCPUs (AMD EPYC)."]}